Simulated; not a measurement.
{"formula": "La7OsCl12", "space_group": "R-3", "property": "relaxed structure and formation energy", "method": {"name": "r²SCAN+rVV10", "program": "dft", "known_error": "On compounds with a large volume per atom in our tests, it missed measured formation enthalpies by 0.06 eV per atom and volumes by 1.7% on average. Its competing phases and elements may have used any of our builds. Put on one zero, their energies agreed within 0.13 meV per atom in nine of ten, but about one magnetic run in fifty ended in another state."}, "notes": ["A learned potential took the relaxation's first steps, and DFT finished it. No distortion of lower symmetry was looked for, except any that an order of spins or orbitals brings, so the crystal may be unstable against one.", "The values with spin–orbit coupling rest on a further run, with no atom moved and the spins started along c. All the others leave it out.", "The hull is built from a list of measured and predicted phases of these elements, in the same method. Most of those were relaxed by a learned potential and then loosely by DFT, which in a few left the potential's cell as it was.", "In our tests the cohesive energies of 22 transition metals missed by 0.4 eV per atom on average, and a compound carries its elements' errors in proportion.", "A label such as La1 counts that element's sites, in the structure's order.", "The formation energy is relative to double hcp La, hcp Os and Cl₂ molecules.", "Its gap is called direct or indirect in the zone of the magnetic cell, which is twice as large as the crystal's primitive cell and folds its bands.", "Its band edges weren't searched for again with spin–orbit coupling, so its gap with that may be too wide. Its two gaps alone don't show whether spin–orbit coupling has inverted the bands.", "r²SCAN+rVV10 can choose the wrong magnetic order, or give one to a crystal that really has none."], "caution": "Some of these results are doubtful; see the notes after them.", "structure": {"cell": {"a": 14.954, "c": 9.96}, "sites": [["La", "3a", 0, 0, 0], ["La", "18f", 0.0333, 0.1662, 0.3351], ["Os", "3b", 0, 0, 0.5], ["Cl", "18f", 0.0266, 0.5727, 0.1625], ["Cl", "18f", 0.0392, 0.1797, 0.8479]], "relaxed_in": "r²SCAN+rVV10", "before_relaxation": {"source": "a calculated one from the Alexandria database", "space_group": "R-3", "cell": {"a": 15.129, "c": 10.772}, "sites": [["La", "3a", 0, 0, 0], ["La", "18f", 0.0322, 0.1678, 0.3524], ["Os", "3b", 0, 0, 0.5], ["Cl", "18f", 0.0253, 0.5744, 0.154], ["Cl", "18f", 0.0337, 0.1581, 0.8335]]}}, "values": {"formation_energy_eV_per_atom": -2.297, "energy_above_hull_meV_per_atom": 82, "cohesive_energy_eV_per_atom": 4.99, "band_gap_eV": 0.08, "gap_is_direct": false, "least_direct_gap_eV": 0.1, "density_g_per_cm3": 4.1, "volume_Å3_per_atom": 32.15, "magnetic_order": "antiferromagnetic", "kind_of_order_is_decided_in_this_method": false, "net_moment_μB_per_formula_unit": 0.0, "formation_energy_with_spin_orbit_eV_per_atom": -2.296, "band_gap_with_spin_orbit_eV": 0.08, "dimensions_of_bonding": 3, "is_polar": false, "nearest_neighbours_Å": {"La–Os": 2.81, "La–Cl": 2.88}, "neighbours": {"La1": "6 Cl at 2.88 Å [LaCl₆ octahedron, angles 85 to 95°]", "La2": "1 Os at 2.81 Å and 5 Cl at 2.88 to 3.02 Å", "Os": "6 La at 2.81 Å [octahedron]", "Cl1": "3 La (1 at 2.88, 1 at 2.92 and 1 at 3.00 Å)", "Cl2": "3 La (1 at 2.88, 1 at 2.96 and 1 at 3.02 Å)"}, "shortest_distances_of_other_pairs_Å": {"La–La": 3.94}, "lowest_mixture_of_other_formulas": [{"formula": "La6OsCl11", "space_group": "C2/m", "share_of_atoms": 0.9, "formation_energy_eV_per_atom": -2.427, "structure_is_by_analogy": true}, {"formula": "LaCl", "space_group": "P6_3/mmc", "share_of_atoms": 0.1, "formation_energy_eV_per_atom": -1.954, "structure_is_by_analogy": true}], "energy_above_that_mixture_meV_per_atom": 82}, "notes_on_the_results": {"notes": ["Through its 6 Cl, La1 shares edges with 6 La. Through its 5 Cl, La2 shares edges with 2 La, and corners with 6 La (La–Cl–La 83 to 170°). That count leaves out Os.", "Another structure of this formula, one from Alexandria in space group R-3 too, lies 2 meV per atom above the crystal, which counts as a tie, and its volume is about 5% larger.", "The magnetic order is undecided, since the lowest states are too close to rank with confidence.", "In its magnetic order, a distortion shifts atoms by up to 0.01 Å, which is averaged out in the structure that is given.", "In r²SCAN+rVV10, a gap as narrow as this crystal's is often half the real one, or less."]}, "run_times": {"relaxation_and_ground_state": ["The learned potential PET-MAD, first guess at the structure, which DFT may not use (20 atoms): 12 s on 4 vCPUs (AMD EPYC).", "r²SCAN+rVV10 single point, 13 runs (spin-polarised): from 7 s (20 atoms, 3×3×3 k-mesh) to 88 s (40 atoms, 108 k-points) on 16 vCPUs, summing to 8.2 min.", "r²SCAN+rVV10 single point (20 atoms, 28 k-points, light settings): 20 s on 4 vCPUs (Intel Xeon).", "r²SCAN+rVV10 relaxation, 2 runs (spin-polarised): 1.9 min (40 atoms, 32 k-points, 5 steps) and 2.6 min (20 atoms, 4×4×4 k-mesh, 15 steps) on 16 vCPUs (Intel Xeon).", "r²SCAN+rVV10 single point with band energies, 3 runs (40 atoms, spin-polarised): from 2.3 min (24 k-points, bands at 11 k-points) to 8.5 min (108 k-points, bands at 126 k-points) on 16 vCPUs (Intel Xeon), summing to 16 min.", "r²SCAN+rVV10+SOC single point with band energies (40 atoms, 24 k-points, bands at 11 k-points): 5.7 min on 16 vCPUs (Intel Xeon).", "Together these used 9.2 vCPU-hours."]}}